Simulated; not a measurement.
{"molecule": "CrO2Cl2", "what": "How dichlorodioxochromium ionises, takes up an electron and breaks into ions, in the gas", "formula": "Cl2CrO2", "about": "Each species is calculated as one molecule in vacuum, in its lowest form found. Molecules are chosen to fill series, and some have never been made.", "series": ["The ions of MO2Cl2, in the gas", "The ions of CrO2X2, in the gas", "The ions of CrOₙCl2, in the gas", "The ions of CrO2Clₙ, in the gas", "Ions by the loss of O from MO2Cl2, in the gas", "Ions by the loss of O from CrO2X2, in the gas", "Ions by the loss of O from CrO2Clₙ, in the gas", "Ions by the loss of Cl from MO2Cl2, in the gas", "Ions by the loss of X from CrO2X2, in the gas", "Ions by the loss of Cl from CrOₙCl2, in the gas"], "method": {"program": "PySCF 2.15.1, with density fitting. Our own code converges most of its orbitals, by direct minimisation, moves the atoms, and does some of its sums in a faster order.", "structures": "Relaxed in ωB97X-D3(BJ) and def2-TZVP (def2-SVP on C and H past 12 atoms), with core potentials beyond Kr, and with diffuse s and p functions for an anion. Differences of its forces gave the harmonic vibrations. Hirshfeld's charges and spins rest on spherical, spin-restricted Hartree–Fock atoms in their ground configurations, with fractional fillings.", "search": "A neutral's shapes, conformers and spins were searched with the learned potential OrbMol-v2, and then with DFT. Each ion was relaxed in its likely spins, first in def2-SVP, from the neutral's structure, from forms that the potential proposed and, with up to 8 atoms, from stretched and bent ones. It's the lowest form that any start reached, even if its bonds changed. Other isomers weren't searched for, and may lie lower.", "energies": "Differences of single points on those structures, with all electrons and scalar relativity (X2C), in x2c-TZVPPall with diffuse s, p and d functions (on H, x2c-TZVPall with a diffuse s). Each electronic state is the lowest found in ωB97X-D3(BJ), and the other methods start from it. Open shells are unrestricted, and so is a singlet where that was found to lower it. The main method is ωB97M-V, whose VV10 term is added after convergence, and B2GP-PLYP is a double hybrid. Each species has the spin that is lowest in ωB97M-V, unless all three other functionals put another lower. PBE0, and r²SCAN more so, tend to spread a hole or an extra electron too widely, which makes such ions too stable. An anion counts only if it holds its electron, in ωB97M-V and at its own structure, since the energy of one that doesn't depends on the basis.", "CCSD(T)": "On BHandHLYP's determinant of the same state, in x2c-QZVPPall with diffuse s to f functions (on H, x2c-TZVPPall with diffuse s and p). The empty orbitals are cut to the natural ones with fillings over about 10⁻⁴, and MP2 adds the rest. The valence is correlated, with the outer core of groups 1 to 12 and the filled d shell of groups 13 and 14. It isn't extrapolated to a complete basis.", "shared_terms": "Every method's value includes the same spin–orbit shift, from two-component X2C with Boettger's screening, in a split-valence basis, with 30% exact and 70% non-collinear Slater exchange, whose spin part is scaled where a transition metal's spin would otherwise change. In tests that scaling itself lowered a state by up to 0.14 eV (2% of an ionisation energy), and which states had it isn't recorded. The shift can also miss much of a degenerate level's lowering, which matters most in small radicals of heavy metals. Adiabatic values and thresholds are for 0 K, with the same unscaled zero-point energies. Vertical ones have none. An affinity is positive where the anion lies below the neutral.", "neutrals_whose_search_was_refined_in_PBE0-D3(BJ)_in_dft": ["CrO2Cl2", "CrOCl2", "CrO2Cl"]}, "checks_against_measurements": ["On 24 measured vertical ionisation energies of transition metals' compounds (d⁰ and d¹⁰ halides and oxides, metallocenes and two carbonyls), ωB97M-V is off by a mean of 0.22 eV (2.3%), which passes the limit of 5% that was set beforehand, as do its trends. It had no case like this one, so this counts as unchecked.", "On 23 measured adiabatic ionisation energies of transition metals' compounds (small oxides, carbonyls, Cp compounds and three monofluorides), ωB97M-V is off by a mean of 0.22 eV (2.9%), which passes the limit of 5% that was set beforehand, as do its trends. It had no case like this one, so this counts as unchecked.", "On 36 measured adiabatic electron affinities of transition metals' compounds (mostly oxides and carbonyls, with only two halides), ωB97M-V is off by a mean of 0.20 eV (9.8%), which passes the limit of 12% that was set beforehand, as do its trends. It had no case like this one, so this counts as unchecked.", "On 14 measured vertical detachment energies (two thirds of them of metal halides' closed-shell anions), ωB97M-V is off by a mean of 0.13 eV (2.7%), but that is too few to judge. It gave no value for 1 more. Its mean signed error is -2.0%, and its largest is 0.22 eV. Its differences between related molecules are 17% off, and 5 of the 5 that are clearly not zero have the right sign. The other methods' mean errors are PBE0-D3(BJ) 11.1% on 14, r²SCAN-D4 15.0% on 14, B2GP-PLYP-D3(BJ) 5.4% on 14, CCSD(T) 1.2% on 14.", "On 16 measured thresholds of dissociative ionisation (of halomethanes, three hydrides and three carbonyls), ωB97M-V is off by a mean of 0.25 eV (2.1%), which passes the limit of 3% that was set beforehand, as do its trends. It had no case like this one, so this counts as unchecked.", "Vertical affinities and the other thresholds have no check of their own."], "check_of_the_search": "120 of these molecules, of up to 25 atoms, were drawn at random and calculated again from other starts, with twice the search. Of 63 main-group ones, 59 kept their ionisation energies and adiabatic affinity within 0.05 eV (about 0.5% of an ionisation energy), and in 1 a value changed by over 0.2 eV or only one search found the ion. Of 57 with a transition metal, 54 kept their ionisation energies and adiabatic affinity within 0.05 eV (about 0.5% of an ionisation energy), and in none a value changed by over 0.2 eV or only one search found the ion.", "check_in_a_second_code": "Psi4 1.11 repeated ωB97M-V's single points for 56 small molecules drawn at random, from its own first guess and with no search for the electronic state. Of 99 adiabatic ionisation energies and affinities, 88 agree within 0.02 eV (about 0.2% of an ionisation energy, or 1% of an affinity), and 9 differ by over 0.1 eV. In 8 of those Psi4's total energies are the higher, as they would be if it stopped in a higher state. The median difference is 0.3 meV. ", "doubts": ["Some of these results are doubtful; see the notes after them."], "ionisation": {"vertical_ionisation_energy": {"eV": {"ωB97M-V": 12.01, "PBE0-D3(BJ)": 11.82, "r²SCAN-D4": 11.73, "B2GP-PLYP-D3(BJ)": 14.96, "CCSD(T)": 12.32}, "agreement": "They agree on its sign, and span 3.23 eV (27% of ωB97M-V's).", "of_which_eV": {"spin–orbit": -0.01}}, "adiabatic_ionisation_energy": {"the_ion_is": "rearranged", "eV": {"ωB97M-V": 11.2, "PBE0-D3(BJ)": 11.26, "r²SCAN-D4": 11.72, "B2GP-PLYP-D3(BJ)": 13.94, "CCSD(T)": 11.96}, "agreement": "They agree on its sign, and span 2.74 eV (24% of ωB97M-V's).", "of_which_eV": {"zero-point": -0.02, "spin–orbit": 0.0}}, "the_ion's_relaxation_from_the_neutral's_structure_in_ωB97M-V_eV": -0.79, "the_orbital_that_is_emptied_in_ωB97M-V": {"percent_on": {"Cl 3p": 92, "O 2p": 8}, "rms_radius_Å": 2.1, "without_that_electron_it_is_a": "doublet"}, "notes": ["CrO2Cl2⁺ has 1 new O–Cl contact at a bonding distance (1.66 Å).", "A spectrum is unlikely to show the adiabatic value, since that form is so unlike the neutral, and a barrier may lie between them.", "In the search's def2-SVP, the lowest form with the neutral's bonds is a doublet 0.2 eV higher, which may not be a minimum."]}, "attachment": {"vertical_electron_affinity": {"eV": {"ωB97M-V": 3.69, "PBE0-D3(BJ)": 3.47, "r²SCAN-D4": 2.95, "B2GP-PLYP-D3(BJ)": 1.69, "CCSD(T)": 3.07}, "agreement": "They agree on its sign, and span 2.00 eV (54% of ωB97M-V's).", "of_which_eV": {"spin–orbit": 0.0}}, "adiabatic_electron_affinity": {"eV": {"ωB97M-V": 4.21, "PBE0-D3(BJ)": 3.98, "r²SCAN-D4": 3.53, "B2GP-PLYP-D3(BJ)": 1.48, "CCSD(T)": 3.63}, "agreement": "They agree on its sign, and span 2.73 eV (65% of ωB97M-V's).", "of_which_eV": {"zero-point": 0.04, "spin–orbit": 0.0}}, "anion's_vertical_detachment_energy": {"eV": {"ωB97M-V": 4.65, "PBE0-D3(BJ)": 4.39, "r²SCAN-D4": 3.8, "B2GP-PLYP-D3(BJ)": 1.48, "CCSD(T)": 3.85}, "agreement": "They agree on its sign, and span 3.17 eV (68% of ωB97M-V's).", "of_which_eV": {"spin–orbit": 0.0}}, "the_ion's_relaxation_from_the_neutral's_structure_in_ωB97M-V_eV": -0.48, "the_extra_electron's_orbital_in_the_relaxed_anion_in_ωB97M-V": {"percent_on": {"Cr 3d": 59, "Cl 3p": 18, "O 2p": 18, "beyond the free atoms' filled and partly filled shells": 5}, "rms_radius_Å": 1.4, "without_that_electron_it_is_a": "singlet"}}, "breaking": {"a_threshold_is": "The least energy that an electron has to bring, for two parts at rest in their lowest forms. An ion can appear later than that, since no barrier or rate of breaking is calculated, and attachment happens only at the molecule's resonances, which aren't calculated either. A negative threshold means that the step gives out energy. To break a bond into neutrals or an ion pair, an electron usually has to excite the molecule first, which can take several eV more than the energy given. Only the breaks that are listed were calculated, and another, such as one within a ligand or the loss of H2 or HX, may need less.", "breaks": [{"parts": [{"species": "CrOCl2", "name": "dichlorooxochromium", "spins": {"CrOCl2": "triplet", "CrOCl2⁺": "doublet", "CrOCl2⁻": "quartet"}, "in_ωB97M-V_eV": {"adiabatic ionisation energy": 10.71, "adiabatic electron affinity": 3.06}}, {"species": "O", "name": "oxygen atom", "spins": {"O": "triplet", "O⁺": "quartet", "O⁻": "doublet"}, "in_ωB97M-V_eV": {"adiabatic ionisation energy": 13.79, "adiabatic electron affinity": 1.47}}], "thresholds": [{"bond dissociation energy at 0 K": "CrO2Cl2 → CrOCl2 + O", "eV": {"ωB97M-V": 3.36, "PBE0-D3(BJ)": 3.54, "r²SCAN-D4": 4.68, "B2GP-PLYP-D3(BJ)": 5.98, "CCSD(T)": 4.47}, "agreement": "They agree on its sign, and span 2.62 eV (78% of ωB97M-V's).", "of_which_eV": {"zero-point": -0.13, "spin–orbit": 0.0}}, {"dissociative ionisation": "e⁻ + CrO2Cl2 → CrOCl2⁺ + O + 2 e⁻", "eV": {"ωB97M-V": 14.07, "PBE0-D3(BJ)": 14.1, "r²SCAN-D4": 14.72, "B2GP-PLYP-D3(BJ)": 16.76, "CCSD(T)": 14.86}, "agreement": "They agree on its sign, and span 2.69 eV (19% of ωB97M-V's).", "of_which_eV": {"zero-point": -0.11, "spin–orbit": 0.0}, "dissociation_energy_of_CrO2Cl2⁺_into_these_in_ωB97M-V_eV": 2.87}, {"dissociative ionisation": "e⁻ + CrO2Cl2 → CrOCl2 + O⁺ + 2 e⁻", "eV": {"ωB97M-V": 17.15, "PBE0-D3(BJ)": 17.37, "r²SCAN-D4": 18.37, "B2GP-PLYP-D3(BJ)": 19.63, "CCSD(T)": 17.97}, "agreement": "They agree on its sign, and span 2.48 eV (14% of ωB97M-V's).", "of_which_eV": {"zero-point": -0.13, "spin–orbit": 0.0}, "dissociation_energy_of_CrO2Cl2⁺_into_these_in_ωB97M-V_eV": 5.95}, {"dissociative attachment": "e⁻ + CrO2Cl2 → CrOCl2⁻ + O", "eV": {"ωB97M-V": 0.3, "PBE0-D3(BJ)": 0.63, "r²SCAN-D4": 2.08, "B2GP-PLYP-D3(BJ)": 3.1, "CCSD(T)": 1.7}, "agreement": "They agree on its sign, and span 2.80 eV (933% of ωB97M-V's).", "of_which_eV": {"zero-point": -0.16, "spin–orbit": 0.0}, "dissociation_energy_of_CrO2Cl2⁻_into_these_in_ωB97M-V_eV": 4.51}, {"dissociative attachment": "e⁻ + CrO2Cl2 → CrOCl2 + O⁻", "eV": {"ωB97M-V": 1.89, "PBE0-D3(BJ)": 2.17, "r²SCAN-D4": 3.19, "B2GP-PLYP-D3(BJ)": 4.6, "CCSD(T)": 3.07}, "agreement": "They agree on its sign, and span 2.71 eV (143% of ωB97M-V's).", "of_which_eV": {"zero-point": -0.13, "spin–orbit": 0.0}, "dissociation_energy_of_CrO2Cl2⁻_into_these_in_ωB97M-V_eV": 6.1}, {"ion pair": "e⁻ + CrO2Cl2 → CrOCl2⁺ + O⁻ + e⁻", "eV": {"ωB97M-V": 12.6, "PBE0-D3(BJ)": 12.73, "r²SCAN-D4": 13.23, "B2GP-PLYP-D3(BJ)": 15.38, "CCSD(T)": 13.46}, "agreement": "They agree on its sign, and span 2.78 eV (22% of ωB97M-V's).", "of_which_eV": {"zero-point": -0.11, "spin–orbit": 0.0}}]}, {"parts": [{"species": "CrO2Cl", "name": "chlorodioxochromium", "spins": {"CrO2Cl": "doublet", "CrO2Cl⁺": "singlet", "CrO2Cl⁻": "triplet"}, "in_ωB97M-V_eV": {"adiabatic ionisation energy": 10.81, "adiabatic electron affinity": 3.62}}, {"species": "Cl", "name": "chlorine atom", "spins": {"Cl": "doublet", "Cl⁺": "triplet", "Cl⁻": "singlet"}, "in_ωB97M-V_eV": {"adiabatic ionisation energy": 12.99, "adiabatic electron affinity": 3.59}}], "thresholds": [{"bond dissociation energy at 0 K": "CrO2Cl2 → CrO2Cl + Cl", "eV": {"ωB97M-V": 2.74, "PBE0-D3(BJ)": 2.91, "r²SCAN-D4": 3.41, "B2GP-PLYP-D3(BJ)": 6.29, "CCSD(T)": 3.44}, "agreement": "They agree on its sign, and span 3.55 eV (130% of ωB97M-V's).", "of_which_eV": {"zero-point": -0.08, "spin–orbit": -0.04}}, {"dissociative ionisation": "e⁻ + CrO2Cl2 → CrO2Cl⁺ + Cl + 2 e⁻", "eV": {"ωB97M-V": 13.55, "PBE0-D3(BJ)": 13.63, "r²SCAN-D4": 13.75, "B2GP-PLYP-D3(BJ)": 13.42, "CCSD(T)": 13.52}, "agreement": "They agree on its sign, and span 0.33 eV (2% of ωB97M-V's).", "of_which_eV": {"zero-point": -0.05, "spin–orbit": -0.04}, "dissociation_energy_of_CrO2Cl2⁺_into_these_in_ωB97M-V_eV": 2.35}, {"dissociative ionisation": "e⁻ + CrO2Cl2 → CrO2Cl + Cl⁺ + 2 e⁻", "eV": {"ωB97M-V": 15.72, "PBE0-D3(BJ)": 15.89, "r²SCAN-D4": 16.44, "B2GP-PLYP-D3(BJ)": 19.17, "CCSD(T)": 16.34}, "agreement": "They agree on its sign, and span 3.45 eV (22% of ωB97M-V's).", "of_which_eV": {"zero-point": -0.08, "spin–orbit": -0.01}, "dissociation_energy_of_CrO2Cl2⁺_into_these_in_ωB97M-V_eV": 4.52}, {"dissociative attachment": "e⁻ + CrO2Cl2 → CrO2Cl⁻ + Cl", "eV": {"ωB97M-V": -0.89, "PBE0-D3(BJ)": -0.6, "r²SCAN-D4": 0.29, "B2GP-PLYP-D3(BJ)": 1.3, "CCSD(T)": -0.02}, "agreement": "They disagree on its sign, and span 2.19 eV (246% of ωB97M-V's).", "of_which_eV": {"zero-point": -0.1, "spin–orbit": -0.04}, "dissociation_energy_of_CrO2Cl2⁻_into_these_in_ωB97M-V_eV": 3.32}, {"dissociative attachment": "e⁻ + CrO2Cl2 → CrO2Cl + Cl⁻", "eV": {"ωB97M-V": -0.85, "PBE0-D3(BJ)": -0.61, "r²SCAN-D4": -0.16, "B2GP-PLYP-D3(BJ)": 2.78, "CCSD(T)": -0.09}, "agreement": "They disagree on its sign, and span 3.63 eV (427% of ωB97M-V's).", "of_which_eV": {"zero-point": -0.08, "spin–orbit": 0.0}, "dissociation_energy_of_CrO2Cl2⁻_into_these_in_ωB97M-V_eV": 3.36}, {"ion pair": "e⁻ + CrO2Cl2 → CrO2Cl⁺ + Cl⁻ + e⁻", "eV": {"ωB97M-V": 9.96, "PBE0-D3(BJ)": 10.11, "r²SCAN-D4": 10.18, "B2GP-PLYP-D3(BJ)": 9.91, "CCSD(T)": 10.0}, "agreement": "They agree on its sign, and span 0.27 eV (3% of ωB97M-V's).", "of_which_eV": {"zero-point": -0.05, "spin–orbit": 0.0}}]}], "notes": ["In ωB97M-V the lowest dissociative ionisation here is e⁻ + CrO2Cl2 → CrO2Cl⁺ + Cl + 2 e⁻, at 13.55 eV. It's the lowest in the other methods too.", "In ωB97M-V the lowest dissociative attachment here is e⁻ + CrO2Cl2 → CrO2Cl⁻ + Cl, at -0.89 eV. Another is lower in r²SCAN-D4 and CCSD(T)."]}, "structures": [{"species": "CrO2Cl2", "spin": "singlet", "in_ωB97X-D3(BJ)": {"parts": [{"part": "Cr", "count": 1, "Hirshfeld_charge_e": 0.7}, {"part": "O", "count": 2, "distances_Å": {"Cr–O": 1.529}, "Hirshfeld_charge_e": -0.23}, {"part": "Cl", "count": 2, "distances_Å": {"Cr–Cl": 2.106}, "Hirshfeld_charge_e": -0.12}], "angles_degrees": {"Cl–Cr–Cl": [111], "Cl–Cr–O": [109], "O–Cr–O": [109]}, "zero_point_energy_eV": 0.288, "harmonic_wavenumbers_cm⁻¹": "144 230 244 283 386 512 523 1155 1168", "atoms_Å": "Cr 0.000 0.000 0.000; O -0.194 -1.096 -1.049; O -1.354 0.649 0.288; Cl 0.749 -0.859 1.771; Cl 1.321 1.456 -0.755"}}, {"species": "CrO2Cl2⁺", "spin": "doublet", "⟨S²⟩_in_ωB97M-V": 0.79, "starts_relaxed": {"by the learned potential": 22, "by DFT": 11}, "in_ωB97X-D3(BJ)": {"parts": [{"part": "Cr", "count": 1, "Hirshfeld_charge_e": 0.83, "Hirshfeld_spin": 1.18}, {"part": "O", "count": 1, "distances_Å": {"Cr–O": 1.498}, "Hirshfeld_charge_e": -0.11, "Hirshfeld_spin": -0.17}, {"part": "O", "count": 1, "distances_Å": {"Cr–O": 1.78}, "Hirshfeld_charge_e": -0.14, "Hirshfeld_spin": -0.01}, {"part": "Cl", "count": 1, "distances_Å": {"Cr–Cl": 2.047}, "Hirshfeld_charge_e": 0.05, "Hirshfeld_spin": -0.01}, {"part": "Cl", "count": 1, "distances_Å": {"Cr–Cl": 2.251}, "Hirshfeld_charge_e": 0.36, "Hirshfeld_spin": 0.0}], "angles_degrees": {"Cl–Cr–Cl": [127], "Cl–Cr–O": [47, 115, 117], "O–Cr–O": [112]}, "zero_point_energy_eV": 0.265, "harmonic_wavenumbers_cm⁻¹": "78 123 204 291 342 550 666 814 1214", "atoms_Å": "Cr 0.000 0.000 0.000; O -0.472 -0.996 -1.014; O -0.932 1.515 -0.057; Cl 0.494 -0.706 1.856; Cl 0.436 2.048 -0.826"}}, {"species": "CrO2Cl2⁻", "spin": "doublet", "⟨S²⟩_in_ωB97M-V": 0.78, "starts_relaxed": {"by the learned potential": 22, "by DFT": 9}, "in_ωB97X-D3(BJ)": {"parts": [{"part": "Cr", "count": 1, "Hirshfeld_charge_e": 0.53, "Hirshfeld_spin": 1.01}, {"part": "O", "count": 2, "distances_Å": {"Cr–O": 1.568}, "Hirshfeld_charge_e": -0.4, "Hirshfeld_spin": -0.05}, {"part": "Cl", "count": 2, "distances_Å": {"Cr–Cl": 2.226}, "Hirshfeld_charge_e": -0.36, "Hirshfeld_spin": 0.04}], "angles_degrees": {"Cl–Cr–Cl": [102], "Cl–Cr–O": [109], "O–Cr–O": [117]}, "zero_point_energy_eV": 0.252, "harmonic_wavenumbers_cm⁻¹": "126 189 208 224 319 421 450 1063 1074", "atoms_Å": "Cr 0.000 0.000 0.000; O -0.098 -1.127 -1.085; O -1.330 0.731 0.393; Cl 0.946 -0.833 1.834; Cl 1.502 1.510 -0.646"}}], "notes_on_the_results": {"doubts": ["ωB97M-V is 1.40 eV from CCSD(T) for e⁻ + CrO2Cl2 → CrOCl2⁻ + O (and over 0.35 eV for the adiabatic electron affinity, the vertical electron affinity, the adiabatic ionisation energy, the anion's vertical detachment energy and 9 more thresholds), so the main value is unsure.", "CCSD(T) is unsure, since its triples move it by 2.36 eV for e⁻ + CrO2Cl2 → CrOCl2⁻ + O (and over 0.6 eV for the adiabatic electron affinity, the adiabatic ionisation energy, the vertical electron affinity, the anion's vertical detachment energy and 9 more thresholds).", "The double hybrid lies 2.95 eV outside the other functionals' range for the vertical ionisation energy (and over 0.6 eV for the vertical electron affinity, the adiabatic electron affinity, the adiabatic ionisation energy, the anion's vertical detachment energy and 10 thresholds). Either side may be wrong, as where one determinant describes a species badly.", "In the reference determinant of CCSD(T), CrO2Cl2⁺ is a mixture of spins (⟨S²⟩ is 0.95, against 0.75 for a pure doublet), which makes CCSD(T) and B2GP-PLYP-D3(BJ) less sure.", "In the reference determinant of B2GP-PLYP-D3(BJ), CrO2Cl2⁻ is a mixture of spins (⟨S²⟩ is 1.42, against 0.75 for a pure doublet), which makes B2GP-PLYP-D3(BJ) less sure.", "In the reference determinant of B2GP-PLYP-D3(BJ), CrOCl2 is a mixture of spins (⟨S²⟩ is 2.37, against 2.00 for a pure triplet), which makes B2GP-PLYP-D3(BJ) less sure.", "In the reference determinant of CCSD(T), CrOCl2⁺ is a mixture of spins (⟨S²⟩ is 1.06, against 0.75 for a pure doublet), which makes CCSD(T) and B2GP-PLYP-D3(BJ) less sure.", "In the reference determinant of CCSD(T), CrO2Cl is a mixture of spins (⟨S²⟩ is 1.23, against 0.75 for a pure doublet), which makes CCSD(T) and B2GP-PLYP-D3(BJ) less sure.", "In the reference determinant of CCSD(T), CrO2Cl2⁺ at the neutral's structure is a mixture of spins (⟨S²⟩ is 1.45, against 0.75 for a pure doublet), which makes CCSD(T) and B2GP-PLYP-D3(BJ) less sure.", "In the reference determinant of B2GP-PLYP-D3(BJ), CrO2Cl2⁻ at the neutral's structure is a mixture of spins (⟨S²⟩ is 1.02, against 0.75 for a pure doublet), which makes B2GP-PLYP-D3(BJ) less sure.", "In B2GP-PLYP-D3(BJ) the vertical affinity is above the adiabatic one, by up to 0.25 eV in electronic energy, which a method's own lowest structures and states couldn't give. These are single points on ωB97X-D3(BJ)'s, so at least one of the two values is poor there."]}, "run_times": ["ωB97X-D3(BJ) relaxations of a neutral species, with its vibrations, and its single points in four functionals and with spin–orbit coupling, and its ions at that structure, its Hartree–Fock orbitals and its dipole in small fields, in PySCF, 5 runs (1 to 5 atoms): 20 to 692 s each on 4 vCPUs (AMD EPYC).", "CCSD(T) in a quadruple-zeta basis, in PySCF, 18 runs (4 to 5 atoms): 111 to 3,568 s each on 16 vCPUs (AMD EPYC).", "search over the ions' shapes, conformers and spins, with the learned potential OrbMol-v2, 3 runs (4 to 5 atoms): 19 to 29 s each on 4 vCPUs (AMD EPYC).", "ωB97X-D3(BJ) relaxations of a cation, with its vibrations, and its single points in four functionals and with spin–orbit coupling, in PySCF, 5 runs (1 to 5 atoms): 7 to 1,272 s each on 4 vCPUs (AMD EPYC, Intel Xeon).", "ωB97X-D3(BJ) relaxations of an anion, with its vibrations, and its single points in four functionals and with spin–orbit coupling, in PySCF, 5 runs (1 to 5 atoms): 10 to 1,439 s each on 4 vCPUs (AMD EPYC).", "CCSD(T) in a quadruple-zeta basis, in PySCF, 6 runs (1 atoms): 5 to 10 s each on 4 vCPUs (AMD EPYC)."]}